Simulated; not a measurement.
{"film": "amorphous Ga–Zn oxide (Ga:Zn = 5:1)", "defect": "one H in an oxygen vacancy", "method": "Plane-wave PAW DFT in VASP 6.6.1, with the potentials In_d, Ga_d_GW, Zn, O and H, at 450 eV, in a periodic amorphous cell of about 72 metal atoms, made self-consistent at the one k-point (¼, ¼, ¼). Each run begins with a rough one in PBEsol, which in a charged cell gives a BRMIX warning, as it starts from neutral atoms. Every run is a single point at a structure that r²SCAN relaxed in our DFT code, in a cell that a learned potential had quenched. A defect's structure is a minimum from a search about one site. It needn't be the lowest there, nor its charge the stable one. The cell has one defect for about 100 O, and a uniform background cancels any charge. Its O are matched to the perfect film's by the least movement, which also names any vacant site, and a distance from the defect is from the nearest of that site and its H. r²SCAN and LAK are meta-GGAs, and HSE06 is a screened hybrid. A hyperfine coupling, as ESR or ENDOR sees it, is between the cell's one unpaired electron and a nucleus, with the atoms at rest, scalar relativity and no spin–orbit coupling. It has an isotropic (Fermi contact) part and a dipolar one, and its principal values include both. The core's polarisation is included for O, and left out for the metals. The nuclear g-factors are 5.586 for ¹H, −0.758 for ¹⁷O, 1.231 for ¹¹⁵In, 1.344 for ⁶⁹Ga and 0.350 for ⁶⁷Zn, from PySCF's table. An atom's spin is that within its own sphere, so the atoms' spins add up to less than one, and H's small sphere holds only about 37% of a neutral H atom's. The spread is the share of the atoms over which the spin lies, by the participation ratio of their spins' sizes. The pattern's standard deviation is that in field of all the ESR lines together, resolved splittings included, from the couplings of all the cell's In, Ga and H, taken as those isotopes, over all directions, at a g of 2 and in a much greater field. It isn't one line's width, and where one nucleus gives most of it, ESR may see separate lines. In, Ga and Zn count as bonded to O within 2.65, 2.35 and 2.5 Å, and to H within 2.45, 2.2 and 2.25, and H to O within 1.3.", "film's_making": "The film is modelled by 8 cubic, periodic and stoichiometric cells of 174 atoms, with no surface and no hydrogen of their own. A learned potential cooled each from a melt, at 10 K/ps from 1,900 to 700 K, at no pressure. r²SCAN relaxed the cells to zero pressure, though a cube keeps a shear stress of about 1 GPa, and aged them: it put a vacancy (neutral, and +2) or a proton at each O, or a hydride beside each metal atom, relaxed, undid that and relaxed again, and kept any form that was over 0.04 eV lower with no O–O or metal–metal bond. A wider search can still find lower ones. A sputtered or ALD film isn't made so, and its structure may differ.", "known_errors": "Such a form is almost never the stable one, and many sites have none. Of about 2,100, 99% lay over the mean of the two neighbouring charges in HSE06, and a neutral H atom by 1.7 to 3.2 eV. In eight small radicals in r²SCAN, each element's largest principal values were on average within 3% of those of PySCF with all electrons. In another, whose spin lies in a p orbital of O, r²SCAN's isotropic part there was 50% too large, and HSE06's 4%. At a Zn with spin in its d shell, the core's term that is left out can exceed the isotropic coupling. In six defects' cells in r²SCAN, four k-points moved the largest isotropic coupling by at most 3%, though in three the gap closed, so a larger cell, which wasn't tried, might not hold the electron so. LAK's and HSE06's values are at r²SCAN's structure, and would differ at their own. No second code has repeated a film.", "lab_check": "Against the largest principal values at ten nuclei, of interstitial Zn in ZnSe, H in CaF₂, muonium in MgO and the radicals ZnH, GaO and InO, HSE06's median miss was 5%, with eight within 30%, which passes our bars of 15% and three quarters. r²SCAN's was 5%, and LAK's 6%. But the only Ga and In among them, in GaO and InO, were 46 and 68% too small in HSE06, 30 and 44% in r²SCAN, and 10 and 12% in LAK. We found no measured coupling of a vacancy, or in a film.", "series": "Hyperfine couplings: single H atoms in oxygen vacancies in amorphous Ga–Zn oxide (Ga:Zn = 5:1)", "cell": {"name": "cell 5, site 133", "atoms_with_no_defect": "Ga60 Zn12 O102", "side_Å": 12.83, "film's_density_g/cm³": 5.2}, "charge": "0", "hydrogen_is": "H on metal", "metals_about_the_vacant_site_in_the_perfect_film": "Ga2Zn", "atoms_within_4_Å_of_the_defect_or_described_below,_by_their_numbers_in_this_cell,_xyz_in_Å": "the vacant site: -0.46 -1.50 1.10; H 173: 0.00 0.00 0.00; Ga 11: -1.30 -0.24 -0.98; Ga 56: -0.99 0.06 1.71; Zn 69: -1.25 -3.19 1.82; Ga 4: 0.51 -2.72 -0.46; O 97: -1.07 -2.07 -1.17; O 159: 0.98 -0.14 2.60; O 111: -2.48 0.37 0.34; O 91: -0.34 1.88 1.67; O 116: 0.22 -4.01 0.79; O 96: 2.08 -1.88 0.24; Ga 17: 1.51 1.51 1.80; O 86: -0.96 0.57 -2.57; O 90: 2.53 1.22 0.24; Ga 43: 2.21 -1.39 2.03; O 162: -1.98 -0.21 3.30; O 172: 1.65 -1.14 -2.56; O 155: -1.01 -3.49 3.67; O 121: -3.03 -3.65 1.26; Ga 13: 0.73 0.30 -3.30; O 123: 1.95 -2.84 3.10; Ga 35: 2.59 2.40 -1.25; O 150: 2.11 1.41 -2.75; Ga 36: 0.67 -3.34 4.32; Ga 49: -1.03 3.56 1.33; Ga 19: -1.55 0.55 4.95", "about_this_form": ["A wider search in r²SCAN has since found a lower form at this site and charge."], "electrons": "one more than O²⁻, OH⁻, H⁻ and H₂ need", "spin's_spread": {"r²SCAN": 0.045, "LAK": 0.046, "HSE06": 0.04}, "atom_with_the_most_spin_in_its_sphere": {"r²SCAN": "Ga 56", "LAK": "Ga 56", "HSE06": "Ga 56"}, "nuclei,_which_are_any_H_and_the_atoms_with_the_most_spin_or_contact_density": [{"nucleus": "¹H of atom 173", "neighbours_(and_how_many_O_each_metal_has)": "Ga at 1.65 Å (3 O), Ga at 1.97 Å (4 O); nearest O at 2.53 and 2.53 Å", "spin_in_s,_p_and_d": {"r²SCAN": "0.031 0.001 0.000", "LAK": "0.028 0.001 0.000", "HSE06": "0.029 0.001 0.000"}, "isotropic_coupling_MHz": {"r²SCAN": 125, "LAK": 110, "HSE06": 113}, "principal_values_MHz": {"r²SCAN": [120, 123, 132], "LAK": [105, 108, 117], "HSE06": [107, 111, 120]}}, {"nucleus": "⁶⁹Ga of atom 56", "neighbours": "O at 1.89, 1.93, 2.04 and 2.17 Å; H at 1.97 Å; nearest metal Ga at 2.72 Å", "from_the_defect_Å": 1.76, "in_the_perfect_film": "O at 1.81, 1.88, 1.89 and 1.96 Å; nearest metal Ga at 3.03 Å", "moved_from_there_Å": 0.21, "spin_in_s,_p_and_d": {"r²SCAN": "0.100 0.060 0.009", "LAK": "0.099 0.059 0.008", "HSE06": "0.104 0.062 0.011"}, "isotropic_coupling_MHz": {"r²SCAN": 2002, "LAK": 1988, "HSE06": 2045}, "principal_values_MHz": {"r²SCAN": [1960, 1961, 2084], "LAK": [1943, 1943, 2078], "HSE06": [2002, 2002, 2131]}}, {"nucleus": "⁶⁷Zn of atom 69", "neighbours": "O at 1.89, 1.92 and 1.97 Å; nearest metal Ga at 2.91 Å", "from_the_defect_Å": 2.0, "in_the_perfect_film": "O at 1.89, 1.96, 2.02 and 2.02 Å; nearest metal Ga at 2.75 Å", "moved_from_there_Å": 0.09, "spin_in_s,_p_and_d": {"r²SCAN": "0.031 0.035 0.009", "LAK": "0.030 0.035 0.010", "HSE06": "0.031 0.035 0.008"}, "isotropic_coupling_MHz": {"r²SCAN": 141, "LAK": 131, "HSE06": 135}, "principal_values_MHz": {"r²SCAN": [134, 134, 156], "LAK": [122, 123, 147], "HSE06": [127, 128, 149]}}, {"nucleus": "¹⁷O of atom 162", "neighbours_(and_how_many_O_each_metal_has)": "Ga at 1.87 Å (4 O), Ga at 1.88 Å (4 O), Ga at 1.89 Å (4 O)", "from_the_defect_Å": 2.96, "in_the_perfect_film": "Ga at 1.87 Å (4 O), Ga at 1.88 Å (4 O), Ga at 1.89 Å (4 O)", "moved_from_there_Å": 0.09, "spin_in_s,_p_and_d": {"r²SCAN": "0.010 0.033 0.000", "LAK": "0.010 0.038 0.000", "HSE06": "0.011 0.032 0.000"}, "isotropic_coupling_MHz": {"r²SCAN": -97, "LAK": -95, "HSE06": -97}, "principal_values_MHz": {"r²SCAN": [-90, -90, -111], "LAK": [-88, -88, -109], "HSE06": [-90, -90, -111]}}, {"nucleus": "¹⁷O of atom 159", "neighbours_(and_how_many_O_each_metal_has)": "Ga at 1.85 Å (4 O), Ga at 1.90 Å (4 O), Zn at 2.16 Å (4 O), Ga at 2.17 Å (4 O)", "from_the_defect_Å": 2.48, "in_the_perfect_film": "Ga at 1.82 Å (4 O), Ga at 1.85 Å (4 O), Zn at 2.02 Å (4 O)", "moved_from_there_Å": 0.21, "spin_in_s,_p_and_d": {"r²SCAN": "0.007 0.030 0.000", "LAK": "0.006 0.033 0.000", "HSE06": "0.007 0.029 0.000"}, "isotropic_coupling_MHz": {"r²SCAN": -61.5, "LAK": -60.9, "HSE06": -61.9}, "principal_values_MHz": {"r²SCAN": [-55.2, -55.4, -73.8], "LAK": [-54.4, -54.5, -73.7], "HSE06": [-55.6, -55.9, -74.2]}}, {"nucleus": "⁶⁹Ga of atom 11", "neighbours": "O at 1.81, 1.86 and 1.87 Å; H at 1.65 Å; nearest metal Ga at 2.72 Å", "from_the_defect_Å": 1.65, "in_the_perfect_film": "O at 1.81, 1.85, 1.88 and 1.92 Å; nearest metal Ga at 3.06 Å", "moved_from_there_Å": 0.92, "spin_in_s,_p_and_d": {"r²SCAN": "0.003 0.017 0.004", "LAK": "0.003 0.016 0.004", "HSE06": "0.004 0.018 0.004"}, "isotropic_coupling_MHz": {"r²SCAN": 59.9, "LAK": 48.6, "HSE06": 64.7}, "principal_values_MHz": {"r²SCAN": [46.1, 47.3, 86.3], "LAK": [35.9, 36.8, 73.1], "HSE06": [50.8, 52.6, 90.7]}}, {"nucleus": "⁶⁹Ga of atom 19", "neighbours": "O at 1.82, 1.85, 1.87 and 1.87 Å; nearest metal Ga at 3.02 Å", "from_the_defect_Å": 4.5, "in_the_perfect_film": "O at 1.81, 1.85, 1.87 and 1.87 Å; nearest metal Ga at 2.99 Å", "moved_from_there_Å": 0.11, "spin_in_s,_p_and_d": {"r²SCAN": "0.004 0.003 0.001", "LAK": "0.004 0.003 0.001", "HSE06": "0.004 0.003 0.001"}, "isotropic_coupling_MHz": {"r²SCAN": 87.8, "LAK": 75.5, "HSE06": 71.6}, "principal_values_MHz": {"r²SCAN": [85.5, 85.6, 92.3], "LAK": [73.0, 73.1, 80.3], "HSE06": [69.3, 69.4, 76.2]}}], "ESR_pattern's_standard_deviation_mT": {"whole": {"r²SCAN": 80.2, "LAK": 79.6, "HSE06": 81.9}, "without_the_nucleus_that_adds_most": {"r²SCAN": 6.2, "LAK": 5.2, "HSE06": 5.2}}, "run_times": ["r²SCAN single point with spin, and hyperfine couplings, in VASP (174 atoms): 1,428 s on 16 vCPUs (AMD EPYC).", "LAK single point with spin, and hyperfine couplings, in VASP (174 atoms): 2,355 s on 16 vCPUs (AMD EPYC).", "HSE06 single point with spin, and hyperfine couplings, in VASP (174 atoms): 3,840 s on 32 vCPUs (AMD EPYC)."]}